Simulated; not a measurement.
{"material": "amorphous SiO₂/largely crystalline HfO₂ with an oxide layer of 75% Y and 25% Ta", "family": "dipole layers between amorphous silica and largely crystalline hafnia", "design": {"dopant": "Y", "codopant": "Ta", "share": 25}, "added_cations_1e14_per_cm2": {"Ta": 1.81, "Y": 5.44}, "method": "Learned potentials made this structure. NEP89 quenched the two films, and PET-MAD relaxed them, and then, with every mass set to 25 u, melted the middle of the stack at 5000 K, held it at 3200 K for 4.5 ps, cooled it to 1400 K in 9 ps and then to 100 K, and relaxed it. r²SCAN at 500 eV (PAW, Γ point, dipole correction) then relaxed it for up to 12 steps, towards 0.12 eV/Å. Atoms tagged 0 stayed where the potentials put them, and those tagged 2 moved as one body. The undoped stacks' and crystalline oxides' values were calculated beforehand in the DFT code, with the same PAW files. A threshold shift is the vacuum step of a blank, which is the same stack with a layer of HfO₂, less this stack's.", "check_against_measurements": "This method missed its check: for six elements, differences between mean shifts were 0.32 V off, where 0.25 was allowed and predicting no change gives 0.44. That supports a large change's direction, and not its size. The other quantities are unchecked. Measured with Y alone, in other stacks: −0.14 V for 0.1 nm of its oxide, and −0.22 V for 0.7 nm (Zheng et al., IEEE Transactions on Electron Devices, 2022).", "limits": "There is no silicon channel, gate metal or fixed charge, and the layer was put at the interface by hand. The potentials have no explicit long-range electrostatics. PET-MAD's energies favour large dipoles more than r²SCAN's do, so it probably exaggerates differences between layers. The slab's free faces can set its gap. The melt's height is fixed by an assumed volume for each oxide, which the added thickness mostly repeats.", "note": "This is one small glass. Its step scatters from glass to glass by 0.6 to 1.2 V, depending on the layer, so only the mean of many is a prediction. A state's shares are as the DFT code divides it among the atoms, and another division would give other shares.", "zero_of_the_shifts": "The blank only adds HfO₂ to HfO₂, which should shift nothing, yet its vacuum step lies 0.26 ± 0.05 V from that of the stack with no layer, for an unknown cause. So the zero of these shifts is unsure by about that much, and those from the blank were mostly more negative than the measured ones. This layer's mean shift is negative from the blank and positive from the stack with no layer, so the calculation doesn't show which way it moves a threshold.", "threshold_shift_of_all_cells_V": {"mean": -0.205, "standard_error": 0.072, "cells": 128, "mean_from_the_stack_with_no_layer": 0.06}, "r2SCAN": {"vacuum_step_hafnia_less_silica_eV": -1.049, "slab_gap_eV": 4.449, "highest_filled_state_shares": {"O": 0.96, "Si": 0.0, "Hf": 0.04, "Y": 0.0, "Ta": 0.0}, "lowest_empty_state_shares": {"O": 0.39, "Si": 0.01, "Hf": 0.08, "Y": 0.03, "Ta": 0.5}, "threshold_shift_V": -0.653, "largest_force_left_eV_per_angstrom": 0.247, "dopants": {"Ta": {"effective_coordination_number": 4.79, "oxygen_bond_angstrom": 1.922, "share_of_its_oxygens_on_Si": 0.33, "share_of_its_oxygens_on_Hf": 0.56}, "Y": {"effective_coordination_number": 5.13, "oxygen_bond_angstrom": 2.248, "share_of_its_oxygens_on_Si": 0.43, "share_of_its_oxygens_on_Hf": 0.64}}, "Si_O_Si_bridges": 42, "oxygens_on_one_Si": 13, "O_O_bonds": 0}, "structure_from_the_learned_potentials": {"cell_angstrom": [10.5, 10.5, 29.0], "elements": "O O O O O Si Si Si Si O Si Si O O O O O O O O Si Si O O Si Si O O O O Si O O Si Si O O Si O O Si Si Si Si O Si O O O O O O Si Si O O O Si O O O O O Si O O O O O Si O O Hf O Hf Hf Hf Hf O O O O O O O O O O O Hf O O O O O O O O O O O O O O Hf Hf Hf O O O O O Hf Hf Hf O O O O O Hf Hf Hf Hf Hf Hf O Hf O Hf Hf O O O O O Hf Hf O O Hf O O O O Y O O O Y Ta O O O O Y O O Ta O Y Y O O Y O", "tags": "0110100111100100111001010110001111000011111110111000011100000000001110012211112111212112212221211212122112122121212112121221222211221111212221121111111111111111111111", "positions_angstrom": [[1.5, 6.109, 8.435], [0.795, 2.637, 11.698], [2.298, 7.724, 11.633], [9.453, 1.032, 5.108], [7.896, 6.774, 12.195], [4.208, 8.184, 6.113], [9.647, 2.476, 5.903], [9.284, 6.394, 11.439], [0.901, 8.509, 11.336], [3.995, 9.315, 10.544], [7.798, 3.928, 9.369], [3.072, 6.487, 8.302], [7.533, 4.379, 7.804], [10.308, 7.498, 12.037], [8.498, 3.562, 5.49], [2.8, 2.696, 7.427], [2.249, 1.62, 9.714], [1.394, 4.24, 10.112], [8.236, 9.198, 13.315], [9.347, 2.106, 7.466], [7.524, 4.675, 6.218], [0.01, 3.864, 10.906], [7.769, 8.031, 7.547], [3.614, 3.343, 11.243], [6.704, 9.218, 7.577], [0.207, 7.06, 8.813], [4.327, 1.63, 18.189], [3.265, 4.152, 5.343], [8.193, 6.123, 5.834], [9.105, 8.671, 5.307], [2.175, 2.903, 10.737], [6.665, 4.996, 18.269], [8.871, 0.566, 9.647], [7.599, 1.114, 10.558], [9.963, 10.041, 5.62], [0.976, 9.902, 5.1], [5.645, 8.907, 6.392], [2.952, 1.328, 8.292], [6.172, 0.337, 10.605], [0.764, 9.789, 12.25], [7.843, 7.622, 13.642], [3.756, 7.766, 10.986], [3.162, 5.079, 16.417], [7.653, 0.373, 13.555], [9.564, 6.394, 9.813], [2.338, 2.895, 5.871], [5.608, 4.46, 13.233], [3.802, 6.645, 9.758], [7.062, 5.017, 10.265], [3.351, 7.867, 7.466], [0.69, 3.065, 5.738], [9.98, 10.101, 7.242], [4.397, 5.188, 5.981], [5.059, 10.182, 9.662], [5.845, 9.005, 8.904], [6.242, 3.261, 16.28], [5.934, 4.643, 5.778], [2.359, 10.478, 5.715], [3.961, 5.355, 7.549], [3.424, 9.337, 5.293], [2.252, 0.192, 7.347], [2.692, 1.472, 5.121], [4.458, 0.77, 8.556], [8.807, 7.499, 6.44], [10.143, 7.243, 7.303], [4.354, 6.725, 5.366], [0.686, 8.376, 9.688], [9.351, 3.649, 9.813], [7.124, 2.499, 9.823], [9.003, 0.622, 8.023], [7.481, 0.161, 7.594], [4.735, 6.979, 11.998], [3.876, 5.045, 23.471], [5.026, 3.294, 23.896], [8.071, 8.585, 19.702], [5.52, 3.267, 18.501], [8.146, 2.163, 16.055], [5.583, 10.456, 18.267], [10.276, 3.303, 23.9], [3.897, 6.838, 19.587], [4.14, 9.575, 16.895], [9.428, 1.816, 17.713], [2.584, 3.301, 23.847], [9.182, 3.68, 15.5], [5.346, 5.045, 22.082], [9.219, 6.808, 20.157], [9.498, 8.365, 18.154], [5.345, 8.547, 22.079], [10.272, 10.302, 23.895], [2.404, 8.475, 16.111], [7.831, 10.301, 23.845], [7.873, 8.55, 21.888], [5.347, 1.548, 22.077], [9.288, 3.271, 19.959], [2.581, 10.298, 23.842], [9.471, 5.132, 18.2], [1.437, 6.858, 20.306], [2.625, 1.553, 21.887], [9.216, 10.364, 19.743], [2.623, 8.552, 21.883], [8.764, 0.59, 14.794], [5.023, 10.297, 23.892], [5.021, 6.795, 23.895], [4.03, 10.096, 19.638], [0.1, 6.773, 18.733], [1.211, 10.303, 22.369], [2.889, 1.532, 19.691], [7.874, 5.049, 21.89], [10.272, 6.8, 23.896], [3.642, 6.687, 16.384], [7.829, 6.804, 23.845], [6.623, 8.643, 18.238], [6.465, 3.297, 22.37], [8.158, 1.543, 19.788], [1.215, 3.304, 22.371], [6.709, 10.388, 20.17], [6.727, 6.799, 20.18], [7.876, 1.553, 21.889], [1.7, 8.269, 18.095], [7.833, 3.301, 23.847], [2.871, 5.018, 19.798], [3.874, 8.546, 23.468], [9.124, 8.55, 23.473], [8.042, 5.086, 19.767], [6.461, 6.797, 22.371], [9.127, 5.05, 23.474], [2.58, 6.802, 23.838], [3.879, 1.547, 23.471], [4.04, 3.351, 19.989], [0.225, 3.374, 18.557], [6.462, 10.298, 22.37], [0.096, 8.552, 22.083], [1.522, 10.268, 20.149], [6.726, 3.306, 20.223], [1.004, 9.896, 15.976], [1.486, 3.304, 20.245], [9.128, 1.552, 23.474], [2.761, 8.57, 19.834], [0.097, 1.556, 22.084], [2.625, 5.047, 21.885], [1.21, 6.801, 22.367], [6.287, 0.232, 16.278], [6.904, 1.682, 18.215], [0.095, 5.051, 22.081], [9.904, 4.953, 12.014], [5.16, 4.895, 11.15], [4.234, 1.595, 14.707], [1.663, 4.744, 15.968], [4.094, 4.533, 15.185], [10.382, 9.15, 14.176], [5.429, 3.123, 14.586], [9.11, 7.132, 14.541], [6.095, 10.273, 13.669], [8.083, 1.034, 12.097], [3.927, 4.624, 17.815], [5.512, 6.793, 18.19], [1.229, 7.38, 14.937], [3.784, 8.813, 14.517], [4.886, 10.332, 15.111], [1.502, 1.737, 18.268], [0.244, 10.337, 18.092], [10.423, 5.379, 14.836], [1.424, 5.107, 18.449], [6.944, 2.061, 14.131], [4.594, 6.636, 14.165], [6.484, 7.378, 14.45]]}, "structure_after_r2SCAN": {"cell_angstrom": [10.5, 10.5, 29.0], "elements": "O O O O O Si Si Si Si O Si Si O O O O O O O O Si Si O O Si Si O O O O Si O O Si Si O O Si O O Si Si Si Si O Si O O O O O O Si Si O O O Si O O O O O Si O O O O O Si O O Hf O Hf Hf Hf Hf O O O O O O O O O O O Hf O O O O O O O O O O O O O O Hf Hf Hf O O O O O Hf Hf Hf O O O O O Hf Hf Hf Hf Hf Hf O Hf O Hf Hf O O O O O Hf Hf O O Hf O O O O Y O O O Y Ta O O O O Y O O Ta O Y Y O O Y O", "tags": "0110100111100100111001010110001111000011111110111000011100000000001110012211112111212112212221211212122112122121212112121221222211221111212221121111111111111111111111", "positions_angstrom": [[1.5, 6.109, 8.435], [0.8, 2.664, 11.682], [2.392, 7.767, 11.696], [9.453, 1.032, 5.108], [7.949, 6.978, 12.177], [4.208, 8.184, 6.113], [9.647, 2.476, 5.903], [9.301, 6.445, 11.432], [0.96, 8.498, 11.358], [3.97, 9.41, 10.501], [7.822, 3.949, 9.352], [3.072, 6.487, 8.302], [7.533, 4.379, 7.804], [10.422, 7.445, 12.038], [8.498, 3.562, 5.49], [2.8, 2.696, 7.427], [2.274, 1.659, 9.716], [1.382, 4.273, 10.106], [8.286, 9.495, 13.125], [9.347, 2.106, 7.466], [7.524, 4.675, 6.218], [-0.009, 3.881, 10.902], [7.769, 8.031, 7.547], [3.622, 3.419, 11.221], [6.704, 9.218, 7.577], [0.222, 7.081, 8.816], [4.746, 2.25, 17.863], [3.265, 4.152, 5.343], [8.193, 6.123, 5.834], [9.105, 8.671, 5.307], [2.174, 2.948, 10.735], [7.017, 5.684, 17.828], [8.89, 0.563, 9.63], [7.616, 1.194, 10.465], [9.963, 10.041, 5.62], [0.976, 9.902, 5.1], [5.645, 8.907, 6.392], [2.952, 1.328, 8.292], [6.219, 0.372, 10.585], [0.802, 9.814, 12.21], [7.883, 7.946, 13.539], [3.793, 7.865, 10.937], [3.182, 5.377, 16.226], [7.739, 0.682, 13.398], [9.545, 6.474, 9.793], [2.338, 2.895, 5.871], [5.653, 4.778, 13.067], [3.786, 6.695, 9.747], [7.096, 5.038, 10.258], [3.351, 7.867, 7.466], [0.69, 3.065, 5.738], [9.98, 10.101, 7.242], [4.397, 5.188, 5.981], [5.091, 10.224, 9.652], [5.856, 9.015, 8.915], [6.351, 3.764, 15.989], [5.934, 4.643, 5.778], [2.359, 10.478, 5.715], [3.961, 5.355, 7.549], [3.424, 9.337, 5.293], [2.252, 0.192, 7.347], [2.692, 1.472, 5.121], [4.458, 0.77, 8.556], [8.807, 7.499, 6.44], [10.143, 7.243, 7.303], [4.354, 6.725, 5.366], [0.776, 8.363, 9.701], [9.362, 3.626, 9.774], [7.101, 2.516, 9.671], [9.003, 0.622, 8.023], [7.481, 0.161, 7.594], [4.892, 7.147, 11.848], [4.315, 5.763, 23.05], [5.465, 4.012, 23.474], [8.535, 9.281, 19.314], [5.896, 3.928, 18.149], [8.225, 2.506, 15.819], [5.986, 11.073, 18.012], [10.714, 4.022, 23.478], [4.349, 7.524, 19.097], [4.553, 9.796, 16.736], [9.83, 2.388, 17.361], [3.022, 4.02, 23.425], [9.108, 4.067, 15.23], [5.785, 5.764, 21.66], [9.666, 7.446, 19.693], [9.903, 9.106, 17.757], [5.784, 9.265, 21.658], [10.711, 11.021, 23.473], [2.59, 8.896, 15.839], [8.269, 11.02, 23.424], [8.311, 9.269, 21.466], [5.786, 2.267, 21.656], [9.74, 4.071, 19.369], [3.02, 11.017, 23.421], [9.922, 5.928, 17.514], [1.886, 7.572, 19.904], [3.064, 2.272, 21.466], [9.669, 11.063, 19.424], [3.062, 9.271, 21.461], [8.871, 0.891, 14.611], [5.462, 11.016, 23.471], [5.459, 7.514, 23.473], [4.48, 10.797, 19.381], [0.548, 7.516, 18.289], [1.65, 11.022, 21.948], [3.307, 2.222, 19.328], [8.313, 5.768, 21.469], [10.71, 7.518, 23.474], [3.598, 6.984, 16.001], [8.268, 7.522, 23.424], [7.116, 9.338, 17.857], [6.903, 4.016, 21.949], [8.668, 2.278, 19.359], [1.653, 4.022, 21.95], [7.164, 11.091, 19.774], [7.167, 7.5, 19.738], [8.314, 2.271, 21.468], [2.058, 9.014, 17.813], [8.272, 4.019, 23.425], [3.331, 5.713, 19.416], [4.312, 9.265, 23.047], [9.563, 9.269, 23.052], [8.441, 5.785, 19.302], [6.899, 7.516, 21.949], [9.566, 5.768, 23.053], [3.018, 7.521, 23.417], [4.318, 2.266, 23.049], [4.509, 4.028, 19.701], [0.766, 4.044, 17.983], [6.901, 11.017, 21.948], [0.534, 9.271, 21.662], [1.975, 10.991, 19.748], [7.204, 4.013, 19.802], [1.334, 10.428, 15.618], [1.928, 4.029, 19.766], [9.566, 2.271, 23.053], [3.234, 9.25, 19.444], [0.536, 2.274, 21.662], [3.064, 5.766, 21.464], [1.648, 7.52, 21.945], [6.466, 0.801, 15.996], [7.323, 2.321, 17.831], [0.534, 5.77, 21.66], [9.807, 4.964, 11.927], [5.135, 5.006, 10.988], [4.291, 1.878, 14.527], [1.676, 4.755, 15.984], [4.034, 4.781, 14.94], [10.39, 9.52, 14.168], [5.461, 3.435, 14.39], [9.108, 7.568, 14.514], [6.186, 10.581, 13.466], [8.167, 1.331, 11.961], [4.2, 5.067, 17.496], [5.951, 7.563, 17.678], [1.117, 7.751, 15.224], [3.924, 9.164, 14.294], [5.03, 10.674, 14.912], [1.967, 2.407, 17.842], [0.67, 11.04, 17.729], [10.263, 5.859, 15.262], [1.908, 5.908, 18.036], [7.007, 2.383, 13.928], [4.71, 6.841, 13.979], [6.531, 7.739, 14.406]]}, "run_times": ["melt and quench of 2 cells with the learned potential PET-MAD, 64 runs (166 atoms): 3,038 to 5,411 s each on 4 vCPUs (AMD EPYC).", "r²SCAN relaxation, 128 runs (166 atoms): 117 to 782 s each on 16 vCPUs (AMD EPYC, Intel Xeon).", "HSE06 single point, 4 runs (166 atoms): 373 to 841 s each on 16 vCPUs (AMD EPYC, Intel Xeon)."]}